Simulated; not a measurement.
{"formula": "Y4CoPt3", "space_group": "Pmm2", "property": "electric field gradients and quadrupole couplings", "method": {"name": "r²SCAN", "program": "dft", "known_error": "These runs use the DFT code's usual PAW data, as the ground state did."}, "notes": ["The gradients are for atoms at rest. Vzz is the tensor's principal value of largest size. A coupling is the size of eQVzz/h, for the isotope's tabulated quadrupole moment Q (Stone, IAEA, INDC(NDS)-0833, 2021). A site's number counts its element's sites in the structure's order.", "Spin–orbit coupling is left out, which can move the gradients at and beside Pt. In our tests it moved some heavy elements' by next to nothing, and Bi's in Bi₂Se₃ by over half.", "The gradients are those of the magnetic state, whose order, uneven filling of the orbitals or slight distortion can give a site a gradient or an asymmetry that the structure's symmetry forbids. Where it makes a site's atoms differ, the largest is given. An NQR line leaves out the hyperfine field of that order, which would split it.", "The remaining notes are on the crystal's structure and ground state.", "r²SCAN puts the magnetic metals Cr, Fe and Co too low in energy beside many of their compounds, so one that has been made can seem unstable, most of all where that element is among its competing phases.", "r²SCAN can give a metal moments that are too large, or that the real one lacks, and can choose the wrong order."], "caution": "Some of these results are doubtful; see the notes after them.", "structure": {"cell": {"a": 3.862, "b": 4.258, "c": 10.744}, "sites": [["Y", "1a", 0, 0, 0], ["Y", "1b", 0, 0.5, 0.2841], ["Y", "1c", 0.5, 0, 0.5037], ["Y", "1d", 0.5, 0.5, 0.782], ["Pt", "1a", 0, 0, 0.7302], ["Pt", "1b", 0, 0.5, 0.5541], ["Pt", "1c", 0.5, 0, 0.2178], ["Co", "1d", 0.5, 0.5, 0.0748]], "relaxed_in": "r²SCAN", "starting_structure": "a guess, made by putting other elements into a known structure and scaling its cell"}, "values": {"sites": {"Y1": {"Vzz_1e21_V_per_m2": 1.96, "asymmetry": 0.71}, "Y2": {"Vzz_1e21_V_per_m2": -2.0, "asymmetry": 0.83}, "Y3": {"Vzz_1e21_V_per_m2": 2.47, "asymmetry": 0.17}, "Y4": {"Vzz_1e21_V_per_m2": 3.84, "asymmetry": 0.0}, "Pt1": {"Vzz_1e21_V_per_m2": 12.9, "asymmetry": 0.11, "Vzz_axis": "along a"}, "Pt2": {"Vzz_1e21_V_per_m2": 13.6, "asymmetry": 0.11, "Vzz_axis": "along a"}, "Pt3": {"Vzz_1e21_V_per_m2": 21.7, "asymmetry": 0.09, "Vzz_axis": "along a"}, "Co": {"Vzz_1e21_V_per_m2": 1.05, "asymmetry": 0.24, "isotope": "59Co", "quadrupole_coupling_size_MHz": 10.7, "highest_NQR_line_MHz": 2.28}}}, "ground_state": {"method": "r²SCAN", "program": "dft", "energy_above_hull_meV_per_atom": 61, "magnetic_order": "ferromagnetic"}, "notes_on_the_results": {"notes": ["By Löwdin's projections in the DFT code, Pt1's d orbitals hold 9.07 electrons, and dxy + dx²−y² − (dxz + dyz)/2 − dz² is −0.03, with z along the axis of Vzz; Pt2's d orbitals hold 9.08 electrons, and dxy + dx²−y² − (dxz + dyz)/2 − dz² is −0.03, with z along the axis of Vzz; Pt3's d orbitals hold 9.08 electrons, and dxy + dx²−y² − (dxz + dyz)/2 − dz² is −0.06, with z along the axis of Vzz. These counts move charge from anions to cations, so they compare only between sites with like neighbours, and to about 0.03 electron. A positive imbalance makes Vzz more positive, but uneven p orbitals, which aren't counted, often outweigh it.", "The gradient at Pt1, Pt2 and Pt3 is what is left of large parts that cancel.", "At Y1, Y2, Y3, Y4 and Co, a coarser mesh of k-points may change the gradient by up to a quarter, or by 0.04 × 10²¹ V/m² where it is small.", "We haven't compared a gradient at Pt1, Pt2 and Pt3 with measurement, so the known error doesn't cover it.", "Where the asymmetry is near 1, Vzz's sign and axis say little."]}, "run_times": {"this_property": ["r²SCAN single point with electric field gradients (8 atoms, 2,240 k-points, spin-polarised): 1.9 min on 16 vCPUs (Intel Xeon).", "r²SCAN single point with electric field gradients on a coarser k-mesh as a check (8 atoms, 1,056 k-points, spin-polarised): 82 s on 16 vCPUs (Intel Xeon).", "r²SCAN single point (8 atoms, 528 k-points, spin-polarised): 61 s on 16 vCPUs (AMD EPYC).", "Together these used 69 vCPU-minutes."]}}